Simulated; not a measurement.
{"material": "amorphous SiO₂/largely crystalline HfO₂ with an oxide layer of 75% Tl and 25% Ti", "family": "dipole layers between amorphous silica and largely crystalline hafnia", "design": {"dopant": "Tl", "codopant": "Ti", "share": 25}, "added_cations_1e14_per_cm2": {"Ti": 1.81, "Tl": 5.44}, "method": "Learned potentials made this structure. NEP89 quenched the two films, and PET-MAD relaxed them, and then, with every mass set to 25 u, melted the middle of the stack at 5000 K, held it at 3200 K for 4.5 ps, cooled it to 1400 K in 9 ps and then to 100 K, and relaxed it. r²SCAN at 500 eV (PAW, Γ point, dipole correction) then relaxed it for up to 12 steps, towards 0.12 eV/Å. Atoms tagged 0 stayed where the potentials put them, and those tagged 2 moved as one body. The undoped stacks' and crystalline oxides' values were calculated beforehand in the DFT code, with the same PAW files. A threshold shift is the vacuum step of a blank, which is the same stack with a layer of HfO₂, less this stack's.", "check_against_measurements": "This method missed its check: for six elements, differences between mean shifts were 0.32 V off, where 0.25 was allowed and predicting no change gives 0.44. That supports a large change's direction, and not its size. The other quantities are unchecked. Measured with Ti alone, in other stacks: about +0.25 V for 1 nm of its oxide (Maeng et al., Applied Physics Letters 96, 082905, 2010). No measured shift was compared for Tl.", "limits": "There is no silicon channel, gate metal or fixed charge, and the layer was put at the interface by hand. The potentials have no explicit long-range electrostatics. PET-MAD's energies favour large dipoles more than r²SCAN's do, so it probably exaggerates differences between layers. The slab's free faces can set its gap. The melt's height is fixed by an assumed volume for each oxide, which the added thickness mostly repeats.", "note": "This is one small glass. Its step scatters from glass to glass by 0.6 to 1.2 V, depending on the layer, so only the mean of many is a prediction. A state's shares are as the DFT code divides it among the atoms, and another division would give other shares.", "zero_of_the_shifts": "The blank only adds HfO₂ to HfO₂, which should shift nothing, yet its vacuum step lies 0.26 ± 0.05 V from that of the stack with no layer, for an unknown cause. So the zero of these shifts is unsure by about that much, and those from the blank were mostly more negative than the measured ones.", "threshold_shift_of_all_cells_V": {"mean": -0.962, "standard_error": 0.072, "cells": 125, "mean_from_the_stack_with_no_layer": -0.69}, "r2SCAN": {"vacuum_step_hafnia_less_silica_eV": -0.707, "slab_gap_eV": 3.301, "highest_filled_state_shares": {"O": 0.63, "Si": 0.01, "Hf": 0.04, "Tl": 0.31, "Ti": 0.0}, "lowest_empty_state_shares": {"O": 0.26, "Si": 0.0, "Hf": 0.03, "Tl": 0.06, "Ti": 0.66}, "threshold_shift_V": -0.682, "largest_force_left_eV_per_angstrom": 0.107, "dopants": {"Ti": {"effective_coordination_number": 3.83, "oxygen_bond_angstrom": 1.843, "share_of_its_oxygens_on_Si": 0.14, "share_of_its_oxygens_on_Hf": 0.57}, "Tl": {"effective_coordination_number": 3.49, "oxygen_bond_angstrom": 2.632, "share_of_its_oxygens_on_Si": 0.32, "share_of_its_oxygens_on_Hf": 0.73}}, "Si_O_Si_bridges": 46, "oxygens_on_one_Si": 4, "O_O_bonds": 0}, "structure_from_the_learned_potentials": {"cell_angstrom": [10.5, 10.5, 29.0], "elements": "O O O Si O O Si Si O O O O O O Si O O Si Si O O O Si O O Si Si Si Si O O O Si Si O O O O O O O O O Si O Si O O O O O O Si Si Si O Si O Si O Si O O Si O Si Si O O O O O O O Hf O O O Hf O O O Hf O O O O Hf Hf Hf O Hf Hf Hf O Hf Hf O Hf O Hf Hf O O O Hf Hf O O O O O Hf O O O Hf O O O Hf Hf O Hf O Hf Hf O O O O O O O O O Hf O O O O O O O O Tl Ti Tl Tl Tl O O O Tl Tl O Ti O O", "tags": "001010111011001110000110000011110101011110001100110011000111111100001100212122211211121222112121112111212212211112122212222121111112221122221212111111111111111", "positions_angstrom": [[1.993, 1.491, 8.853], [4.124, 2.274, 7.456], [1.968, 9.211, 12.304], [9.264, 4.665, 5.932], [8.711, 8.816, 9.93], [5.684, 2.677, 5.425], [4.894, 10.105, 9.497], [3.817, 4.315, 11.009], [8.235, 0.768, 10.425], [8.797, 4.752, 7.486], [8.681, 8.193, 14.653], [0.884, 5.736, 9.687], [2.145, 7.383, 7.916], [10.11, 0.345, 8.608], [6.448, 5.489, 10.363], [0.516, 8.049, 16.378], [3.497, 3.671, 9.59], [0.971, 0.713, 7.846], [4.201, 2.12, 5.85], [4.209, 0.537, 5.488], [8.827, 8.846, 5.942], [4.563, 3.183, 11.873], [8.709, 10.266, 9.213], [0.707, 1.694, 6.563], [6.186, 9.282, 5.921], [2.077, 8.446, 6.684], [9.853, 7.606, 6.251], [4.667, 9.713, 6.309], [4.831, 1.636, 11.539], [6.897, 6.925, 9.861], [7.512, 4.894, 11.48], [6.54, 4.525, 9.067], [0.854, 7.152, 8.881], [8.766, 3.857, 11.296], [7.365, 2.613, 7.555], [4.906, 5.52, 10.912], [4.688, 10.034, 7.898], [3.763, 9.388, 10.453], [0.949, 6.752, 12.165], [0.857, 8.284, 10.068], [3.557, 0.854, 12.199], [10.065, 7.369, 7.878], [2.804, 2.816, 5.277], [7.881, 3.848, 8.473], [4.889, 1.185, 9.973], [7.837, 1.099, 11.964], [1.689, 9.894, 7.288], [1.978, 3.761, 7.554], [10.219, 4.468, 11.715], [6.233, 9.417, 10.005], [3.549, 8.567, 6.008], [7.71, 10.076, 7.945], [3.462, 9.715, 12.021], [0.972, 5.406, 11.28], [2.926, 2.761, 8.423], [8.186, 3.61, 5.259], [1.425, 3.113, 6.169], [7.282, 8.203, 12.154], [9.227, 9.407, 13.706], [10.26, 10.268, 14.64], [7.289, 8.326, 10.593], [8.544, 2.56, 12.24], [6.243, 1.26, 12.197], [0.787, 8.302, 11.69], [9.304, 6.249, 5.515], [7.235, 2.443, 5.933], [7.643, 9.903, 6.334], [7.726, 0.898, 5.643], [8.82, 3.444, 9.731], [2.388, 4.703, 11.67], [0.268, 4.088, 5.598], [0.856, 7.983, 5.7], [8.313, 4.836, 23.689], [3.997, 8.349, 20.132], [1.768, 3.083, 23.313], [6.806, 2.835, 17.75], [8.31, 1.337, 23.684], [0.297, 10.085, 21.927], [9.683, 8.334, 22.214], [9.525, 1.275, 20.09], [5.29, 8.61, 15.787], [0.295, 3.086, 21.926], [3.388, 6.503, 19.452], [8.258, 0.106, 13.152], [7.03, 10.23, 17.724], [3.02, 10.091, 21.73], [2.958, 2.961, 14.994], [1.769, 10.084, 23.315], [1.769, 6.583, 23.309], [7.02, 6.584, 23.317], [1.399, 3.374, 18.731], [0.437, 1.484, 18.626], [4.435, 8.336, 22.211], [5.873, 8.431, 17.761], [3.063, 8.336, 23.681], [3.163, 10.166, 19.605], [8.069, 6.686, 19.562], [4.075, 4.728, 20.045], [7.016, 3.084, 23.313], [7.018, 1.311, 19.757], [3.105, 2.95, 19.618], [7.981, 3.186, 19.495], [0.62, 1.335, 23.741], [4.603, 6.858, 17.977], [3.064, 4.834, 23.679], [9.683, 1.334, 22.214], [5.693, 1.227, 18.183], [5.872, 8.338, 23.741], [5.545, 3.083, 21.923], [1.723, 10.108, 18.216], [2.68, 10.292, 15.447], [4.96, 0.998, 15.778], [8.255, 10.15, 19.436], [3.022, 6.586, 21.725], [9.708, 10.452, 17.809], [5.548, 6.586, 21.927], [4.43, 1.334, 22.214], [0.622, 4.837, 23.739], [6.912, 8.375, 19.57], [8.271, 10.085, 21.73], [7.018, 10.084, 23.313], [9.681, 4.835, 22.214], [8.314, 8.334, 23.687], [0.77, 10.024, 16.337], [0.622, 8.332, 23.74], [9.26, 7.093, 16.315], [0.066, 4.818, 18.189], [1.892, 1.311, 20.017], [1.182, 1.588, 16.629], [9.468, 3.018, 18.083], [7.062, 4.982, 19.391], [8.27, 6.584, 21.731], [0.298, 6.584, 21.919], [5.871, 4.834, 23.738], [4.415, 1.326, 20.018], [9.553, 4.799, 20.032], [4.434, 4.834, 22.209], [5.869, 1.334, 23.74], [3.016, 3.08, 21.726], [3.062, 1.336, 23.689], [9.71, 6.708, 18.342], [8.267, 3.088, 21.729], [9.361, 8.479, 20.132], [5.55, 10.086, 21.921], [9.999, 5.265, 16.249], [1.156, 2.185, 13.449], [4.444, 9.926, 14.995], [8.434, 2.054, 15.882], [6.278, 6.965, 13.763], [5.708, 4.787, 16.75], [4.426, 9.216, 13.221], [1.901, 5.834, 18.278], [4.495, 9.991, 18.114], [0.927, 8.042, 19.42], [2.434, 6.309, 15.799], [9.978, 8.877, 12.374], [3.093, 1.756, 16.158], [3.892, 2.443, 17.771], [7.457, 7.148, 17.287]]}, "structure_after_r2SCAN": {"cell_angstrom": [10.5, 10.5, 29.0], "elements": "O O O Si O O Si Si O O O O O O Si O O Si Si O O O Si O O Si Si Si Si O O O Si Si O O O O O O O O O Si O Si O O O O O O Si Si Si O Si O Si O Si O O Si O Si Si O O O O O O O Hf O O O Hf O O O Hf O O O O Hf Hf Hf O Hf Hf Hf O Hf Hf O Hf O Hf Hf O O O Hf Hf O O O O O Hf O O O Hf O O O Hf Hf O Hf O Hf Hf O O O O O O O O O Hf O O O O O O O O Tl Ti Tl Tl Tl O O O Tl Tl O Ti O O", "tags": "001010111011001110000110000011110101011110001100110011000111111100001100212122211211121222112121112111212212211112122212222121111112221122221212111111111111111", "positions_angstrom": [[1.993, 1.491, 8.853], [4.124, 2.274, 7.456], [2.111, 9.002, 12.344], [9.264, 4.665, 5.932], [8.728, 8.774, 9.868], [5.684, 2.677, 5.425], [4.906, 10.092, 9.492], [3.808, 4.296, 11.023], [8.253, 0.717, 10.449], [8.797, 4.752, 7.486], [8.91, 8.179, 14.529], [0.858, 5.734, 9.677], [2.145, 7.383, 7.916], [10.11, 0.345, 8.608], [6.455, 5.475, 10.366], [0.841, 7.981, 16.096], [3.48, 3.669, 9.597], [0.971, 0.713, 7.846], [4.201, 2.12, 5.85], [4.209, 0.537, 5.488], [8.827, 8.846, 5.942], [4.474, 3.117, 11.888], [8.717, 10.249, 9.211], [0.707, 1.694, 6.563], [6.186, 9.282, 5.921], [2.077, 8.446, 6.684], [9.853, 7.606, 6.251], [4.667, 9.713, 6.309], [4.82, 1.584, 11.556], [6.864, 6.921, 9.861], [7.548, 4.886, 11.453], [6.542, 4.527, 9.058], [0.854, 7.152, 8.881], [8.779, 3.82, 11.28], [7.365, 2.613, 7.555], [4.927, 5.468, 10.937], [4.688, 10.034, 7.898], [3.776, 9.334, 10.406], [0.79, 6.742, 12.154], [0.911, 8.289, 10.05], [3.596, 0.728, 12.217], [10.065, 7.369, 7.878], [2.804, 2.816, 5.277], [7.881, 3.848, 8.473], [4.875, 1.166, 9.979], [7.844, 1.073, 11.98], [1.689, 9.894, 7.288], [1.978, 3.761, 7.554], [10.24, 4.402, 11.686], [6.253, 9.418, 10.003], [3.549, 8.567, 6.008], [7.71, 10.076, 7.945], [3.56, 9.588, 12.004], [0.943, 5.403, 11.27], [2.926, 2.761, 8.423], [8.186, 3.61, 5.259], [1.425, 3.113, 6.169], [7.382, 8.218, 12.124], [9.357, 9.466, 13.644], [10.431, 10.322, 14.526], [7.315, 8.316, 10.569], [8.535, 2.542, 12.231], [6.25, 1.246, 12.189], [0.828, 8.297, 11.668], [9.304, 6.249, 5.515], [7.235, 2.443, 5.933], [7.643, 9.903, 6.334], [7.726, 0.898, 5.643], [8.818, 3.406, 9.714], [2.394, 4.77, 11.664], [0.268, 4.088, 5.598], [0.856, 7.983, 5.7], [8.668, 4.774, 23.44], [4.428, 8.292, 19.852], [2.124, 3.021, 23.064], [7.169, 2.761, 17.513], [8.665, 1.274, 23.435], [0.652, 10.022, 21.678], [10.038, 8.271, 21.965], [9.869, 1.23, 19.851], [5.66, 8.534, 15.61], [0.65, 3.023, 21.676], [3.725, 6.443, 19.218], [8.273, 0.11, 13.193], [7.354, 10.138, 17.521], [3.375, 10.029, 21.48], [3.25, 2.861, 14.747], [2.124, 10.022, 23.066], [2.124, 6.52, 23.06], [7.375, 6.521, 23.068], [1.758, 3.316, 18.493], [0.785, 1.428, 18.4], [4.79, 8.274, 21.962], [6.178, 8.36, 17.62], [3.418, 8.274, 23.432], [3.501, 10.092, 19.354], [8.424, 6.611, 19.315], [4.41, 4.667, 19.794], [7.371, 3.021, 23.064], [7.362, 1.25, 19.526], [3.462, 2.888, 19.369], [8.34, 3.111, 19.261], [0.975, 1.272, 23.492], [4.919, 6.765, 17.72], [3.418, 4.771, 23.43], [10.038, 1.272, 21.964], [6.051, 1.164, 17.947], [6.227, 8.275, 23.492], [5.9, 3.02, 21.674], [2.036, 10.022, 17.992], [2.997, 10.2, 15.279], [5.282, 0.936, 15.538], [8.604, 10.088, 19.201], [3.377, 6.523, 21.476], [10.046, 10.379, 17.602], [5.903, 6.523, 21.678], [4.786, 1.271, 21.964], [0.977, 4.774, 23.49], [7.264, 8.302, 19.377], [8.626, 10.022, 21.481], [7.373, 10.022, 23.064], [10.036, 4.772, 21.965], [8.668, 8.272, 23.438], [1.072, 9.952, 16.13], [0.977, 8.269, 23.491], [9.584, 7.015, 16.114], [0.425, 4.754, 17.954], [2.25, 1.248, 19.766], [1.509, 1.526, 16.397], [9.828, 2.959, 17.852], [7.419, 4.904, 19.163], [8.625, 6.522, 21.482], [0.653, 6.521, 21.67], [6.226, 4.772, 23.489], [4.763, 1.254, 19.764], [9.915, 4.752, 19.783], [4.789, 4.772, 21.96], [6.224, 1.271, 23.491], [3.371, 3.017, 21.477], [3.417, 1.273, 23.44], [10.086, 6.662, 18.101], [8.622, 3.025, 21.48], [9.721, 8.414, 19.88], [5.904, 10.023, 21.672], [10.289, 5.182, 16.017], [1.322, 2.138, 13.352], [4.771, 9.842, 14.844], [8.834, 2.269, 15.591], [6.534, 6.89, 13.738], [6.025, 4.718, 16.554], [4.633, 9.082, 13.088], [2.242, 5.784, 18.038], [4.805, 9.945, 17.837], [1.275, 7.979, 19.22], [2.788, 6.277, 15.574], [10.071, 9.074, 12.24], [3.416, 1.684, 15.934], [4.246, 2.388, 17.524], [7.789, 7.069, 17.126]]}, "run_times": ["melt and quench of 2 cells with the learned potential PET-MAD, 64 runs (159 atoms): 1,997 to 5,311 s each on 4 vCPUs (AMD EPYC, Intel Xeon).", "r²SCAN relaxation, 125 runs (159 atoms): 112 to 1,273 s each on 16 vCPUs (AMD EPYC, Intel Xeon).", "HSE06 single point, 4 runs (159 atoms): 459 to 720 s each on 16 vCPUs (AMD EPYC)."]}